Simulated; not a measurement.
{"formula": "C12H9NO4", "space_group": "P-1", "property": "spin–orbit splittings at the band edges", "method": {"name": "r²SCAN with spin–orbit coupling", "program": "dft", "known_error": "In our tests on 11 semiconductors with no atom heavier than tellurium, r²SCAN's split-off energies were typically 5% under the measured ones (in Carrier and Wei, arXiv:cond-mat/0403409), while its gaps are usually too narrow, and its spin splittings have had only one test against measurement (Sakano et al., arXiv:1205.3005)."}, "notes": ["The bands, and so the gap, were made self-consistent with spin–orbit coupling, with no atom moved.", "The crystal has an inversion, which with time reversal keeps every level twofold, so no band's spins are split.", "Coordinates of k are in the reciprocal axes of the conventional cell.", "The remaining notes are on the crystal's structure and ground state.", "In a crystal of molecules, the gap in r²SCAN+rVV10 was typically 35 to 45% narrower than by G₀W₀ in our tests."], "structure": {"cell": {"a": 6.484, "b": 7.091, "c": 11.443, "alpha": 79.1, "beta": 78.68, "gamma": 76.2}, "sites": [["C", "2i", 0.0193, 0.2144, 0.1609], ["C", "2i", 0.0887, 0.7205, 0.5202], ["C", "2i", 0.0829, 0.6909, 0.3179], ["C", "2i", 0.138, 0.2326, 0.6659], ["C", "2i", 0.1319, 0.202, 0.4638], ["C", "2i", 0.1386, 0.8292, 0.8812], ["C", "2i", 0.1672, 0.7044, 0.6352], ["C", "2i", 0.2005, 0.1593, 0.3389], ["C", "2i", 0.2021, 0.2879, 0.0791], ["C", "2i", 0.2005, 0.6656, 0.4119], ["C", "2i", 0.2496, 0.1779, 0.556], ["C", "2i", 0.4486, 0.2643, 0.901], ["H", "2i", 0.1256, 0.8238, 0.9774], ["H", "2i", 0.163, 0.6452, 0.2323], ["H", "2i", 0.2255, 0.2168, 0.7398], ["H", "2i", 0.2823, 0.8629, 0.8231], ["H", "2i", 0.3712, 0.6015, 0.4008], ["H", "2i", 0.4216, 0.1219, 0.5444], ["H", "2i", 0.3879, 0.407, 0.8507], ["H", "2i", 0.4324, 0.7192, 0.0488], ["H", "2i", 0.5147, 0.1535, 0.8422], ["O", "2i", 0.2742, 0.1939, 0.984], ["O", "2i", 0.2712, 0.4222, 0.0973], ["O", "2i", 0.3464, 0.6402, 0.6594], ["O", "2i", 0.3748, 0.0813, 0.29], ["N", "2i", 0.0149, 0.2223, 0.2832]], "relaxed_in": "r²SCAN+rVV10", "starting_structure": "a measured one from the Crystallography Open Database"}, "values": {"r²SCAN_gap_without_the_coupling_eV": 2.97, "r²SCAN_gap_with_the_coupling_eV": 2.97, "valence_top_at": "near k = (0.04, 0.21, −0.25)", "conduction_bottom_at": "zone-boundary point k = (0, 0.5, 0)", "valence_spin_splitting_meV": 0, "valence_spin_splitting_coefficient_α_eV_Å": 0, "conduction_spin_splitting_meV": 0, "conduction_spin_splitting_coefficient_α_eV_Å": 0}, "ground_state": {"method": "r²SCAN+rVV10", "program": "dft", "energy_above_hull_meV_per_atom": 255, "magnetic_order": "none"}, "notes_on_the_results": {"notes": ["Without the coupling, neither edge is a threefold level that lies clear of the other bands, so no split-off energy is given.", "The remaining notes are on the crystal's structure and ground state.", "Its volume ends 9% smaller than in the measured structure from which it began. The calculation leaves out thermal and zero-point expansion."]}, "run_times": {"this_property": ["r²SCAN single point, 2 runs (52 atoms): 7 s (24 k-points) and 10 s (90 k-points) on 16 vCPUs (AMD EPYC).", "r²SCAN single point with band energies, 2 runs (52 atoms, 24 k-points): 13 s (bands at 61 k-points) and 18 s (bands at 114 k-points) on 16 vCPUs.", "r²SCAN+SOC single point with band energies (52 atoms, 24 k-points, with a search for the band edges over many further k-points): 21 s on 16 vCPUs (AMD EPYC).", "Together these used 18 vCPU-minutes."]}}